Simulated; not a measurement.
{"formula": "AgInSe2", "space_group": "R-3m", "property": "Seebeck coefficient against doping and temperature", "of": {"carriers": "electrons"}, "method": {"name": "Boltzmann equation at a constant relaxation time, on r²SCAN's bands with spin–orbit coupling", "program": "The DFT code and BoltzTraP2 26.3.1", "known_error": "In our tests on six undoped semimetals at 300 K, it had the wrong sign in four, and missed the measured coefficients by 9 to 177 μV/K. In later tests with the DFT code on ScAs and WSi₂, whose bands overlap by over 1 eV, it had the right signs, and missed their small coefficients by up to 7 μV/K. Our only test on a doped crystal whose bands overlap by over 0.1 eV in r²SCAN was Cu₃SbSe₄, which is really a semiconductor, and there it missed measured coefficients by up to 340 μV/K."}, "notes": ["BoltzTraP2 interpolated the bands from 754 k-points that symmetry leaves distinct, and misses further points near the edges by about 1 meV.", "Each mass is that of one parabolic band with as many electrons and the same conductivity or Seebeck coefficient. Those are of the electrons alone, and count the undoped crystal's own among them.", "The values without an axis are for grains of all orientations side by side.", "While one sign of carrier conducts, the coefficient depends on how the relaxation time changes with energy, and not on its length. The second set of values has scattering in proportion to the density of states, which in doped crystals missed measurements by more, nearly always falling short, and sometimes had the wrong sign. Among undoped semimetals it had the measured sign in CoSi, NbP, NbAs, TaAs and ScAs, but on r²SCAN's bands not in Fe₂VAl.", "Doping only moves the Fermi level in the static crystal's bands, which is crude at 10²¹ per cm³. Phonon drag and polarons are left out, and whether the crystal can be so doped or so heated isn't calculated.", "The remaining notes are on the crystal's structure and ground state.", "A real form can lie above another if it is made at high pressure or temperature. DFT can also misrank two forms, as r²SCAN puts rutile above anatase, and hcp Co above bcc.", "r²SCAN puts Cu's and Ag's filled d levels too high, so such a compound's gap is typically 0.6 to 1.1 eV too narrow, and can close."], "caution": "Some of these results are doubtful; see the notes after them.", "values": {"net_doping_per_cm3": [1e+18, 1e+19, 1e+20, 1e+21], "seebeck_coefficient_microvolt_per_K": {"300 K": [33, 31, 8, -20], "600 K": [37, 35, 16, -40], "900 K": [34, 33, 18, -53]}, "seebeck_coefficient_with_scattering_by_density_of_states_microvolt_per_K": {"300 K": [-66, -66, -61, -13], "600 K": [-88, -88, -88, -29], "900 K": [-94, -94, -93, -43]}, "seebeck_coefficient_by_axis_microvolt_per_K": {"a": {"300 K": [20, 18, -7, -20], "600 K": [21, 19, -1, -40], "900 K": [19, 17, 3, -55]}, "c": {"300 K": [51, 49, 29, -19], "600 K": [63, 61, 45, -38], "900 K": [61, 60, 47, -48]}}, "conductivity_over_relaxation_time_1e18_per_ohm_m_s": {"300 K": [29, 29, 28, 94], "600 K": [42, 42, 42, 93], "900 K": [57, 57, 57, 95]}, "conductivity_over_relaxation_time_by_axis_1e18_per_ohm_m_s": {"a": {"300 K": [25, 25, 25, 99], "600 K": [39, 39, 39, 99], "900 K": [55, 55, 56, 100]}, "c": {"300 K": [37, 37, 34, 83], "600 K": [49, 49, 46, 82], "900 K": [62, 62, 60, 85]}}, "undoped_seebeck_coefficient_microvolt_per_K": {"300 K": 33, "600 K": 38, "900 K": 34}, "undoped_seebeck_coefficient_with_scattering_by_density_of_states_microvolt_per_K": {"300 K": -66, "600 K": -88, "900 K": -94}, "undoped_seebeck_coefficient_by_axis_microvolt_per_K": {"a": {"300 K": 20, "600 K": 22, "900 K": 19}, "c": {"300 K": 51, "600 K": 63, "900 K": 62}}, "undoped_conductivity_over_relaxation_time_1e18_per_ohm_m_s": {"300 K": 29, "600 K": 42, "900 K": 58}, "undoped_conductivity_over_relaxation_time_by_axis_1e18_per_ohm_m_s": {"a": {"300 K": 25, "600 K": 39, "900 K": 55}, "c": {"300 K": 37, "600 K": 49, "900 K": 62}}, "undoped_carriers_of_each_sign_per_cm3": {"300 K": 1.5e+20, "600 K": 2.5e+20, "900 K": 3.7e+20}, "fermi_level_above_the_conduction_band_bottom_eV": {"300 K": [0.13, 0.13, 0.15, 0.44], "600 K": [0.16, 0.16, 0.18, 0.44], "900 K": [0.19, 0.2, 0.21, 0.44]}, "conductivity_mass_in_electron_masses": {"300 K": [0.23, 0.23, 0.24, 0.3], "600 K": [0.27, 0.27, 0.28, 0.3], "900 K": [0.29, 0.29, 0.29, 0.3]}, "seebeck_mass_in_electron_masses": {"300 K": [0.7, 0.7, 0.72, 0.66], "600 K": [0.76, 0.76, 0.77, 0.67], "900 K": [0.75, 0.75, 0.75, 0.68]}, "highest_power_factor_over_relaxation_time_1e10_W_per_m_K2_s": {"300 K": 6.4, "600 K": 16, "900 K": 27}, "doping_at_that_power_factor_per_cm3": {"300 K": 5e+20, "600 K": 8e+20, "900 K": 1e+21}, "seebeck_coefficient_at_that_power_factor_microvolt_per_K": {"300 K": -37, "600 K": -47, "900 K": -53}, "overlap_of_these_bands_eV": 0.13}, "structure": {"cell": {"a": 3.964, "c": 19.891}, "sites": [["Ag", "3a", 0, 0, 0], ["In", "3b", 0, 0, 0.5], ["Se", "6c", 0, 0, 0.2464]], "relaxed_in": "r²SCAN", "starting_structure": "a calculated one from the Materials Project"}, "ground_state": {"method": "r²SCAN", "program": "dft", "energy_above_hull_meV_per_atom": 66, "magnetic_order": "none"}, "notes_on_the_results": {"notes": ["The undoped crystal's own electrons and holes change the coefficient by 10 μV/K or more up to 10²⁰ per cm³ at 300 K, up to 10²⁰ at 600 K and up to 10²⁰ at 900 K, and the second set's often at heavier doping and lower temperature too. Those values, of which some even have their sign reversed, hang on the overlap, and on giving electrons and holes the same relaxation time. r²SCAN can close a real gap. HSE06 gives these bands a gap of 0.15 eV.", "The bands have an overlap of 0.13 eV, against an overlap of 0.16 eV without spin–orbit coupling. A narrow gap or an overlap can change much with the method, and these results with it.", "Within 0.3 eV of their bottom, the conduction bands have minima at a point near k = (0, 0.46, 1.37) (6 valleys). Here k is in the reciprocal axes of the conventional cell. Valleys with a barrier of under 15 meV between them count as one.", "If the real crystal has a gap, even HSE06 may leave it too narrow or closed, since the structure was relaxed without one, which can move the bonds that set it.", "The undoped values hang on the overlap, and the coefficient above all on the assumption that electrons and holes have the same relaxation time. At 300, 600 and 900 K the two sets disagree even in its sign, so the bands alone don't settle it.", "The highest power factor is sought among the dopings of 10¹⁷ to 10²¹ per cm³ that give the coefficient the carriers' own sign, and leave the Fermi level within 0.5 eV of the overlap. At 900 K it is still rising at one of those limits. At 300, 600 and 900 K its coefficient is under 100 μV/K in size, so the carriers' own conduction of heat would leave a poor thermoelectric.", "The remaining notes are on the crystal's structure and ground state.", "The crystal lies 66 meV per atom above another structure of this formula, a measured one (COD 1509409) in space group I-42d."]}, "run_times": {"this_property": ["r²SCAN+SOC single point with band energies, 4 runs (4 atoms, 784 k-points): from 11 s (bands at 58 k-points) to 16 s (bands at 264 k-points) on 16 vCPUs, summing to 53 s.", "BoltzTraP2, band interpolation and Boltzmann transport (4 atoms, 5 bands, 754 irreducible k-points): 43 s on 4 vCPUs (AMD EPYC).", "BoltzTraP2, band interpolation and search for valleys (4 atoms, 5 bands, 754 irreducible k-points): 39 s on 4 vCPUs (AMD EPYC).", "Together these used 20 vCPU-minutes."]}}